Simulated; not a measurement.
{"formula": "YHfPt4Ga2", "space_group": "P-6m2", "property": "orbital make-up of the electronic states", "method": {"name": "r²SCAN, with Löwdin's projections of the states", "program": "our DFT code", "known_error": "In our tests on 61 crystals, our DFT code and VASP agreed within 0.05 eV on a centre and 1 point on a share nine times in ten, but another choice of orbitals often changes a share by 10 to 60% of itself, and typically moves a centre by 0.1 eV, or by 0.3 for an early metal's d and 0.7 for a metal's p."}, "notes": ["Our DFT code projects the states on free atoms' orbitals, made orthogonal by Löwdin's method, and our own script averages over energy, so counts and shares are approximate.", "A shell's centre is the mean energy of the middle 80% of its filled states, over all its element's atoms, and its marks are the means around their 10% and 90% points. Its count includes its share of the bonds, so a formally empty shell has one too.", "Energies are from the Fermi level, and states are counted down to −12 eV, or −17 for Y 4d, Hf 5d, Ga 4s and Ga 4p. A shell may have gaps between its marks, so its centre is a mean and needn't be a level. Weight in a distant band can pull a mark far out, and the centre too.", "Densities of states are of both spins, and are converged to about 5%, except beside narrow peaks and in dips. Those at the Fermi level are averaged over about 0.1 eV, so beside a steep edge they take in its tail.", "The rest of the states lies in shells that aren't named, such as most elements' outer s, or in no orbital, as between the atoms. Most metals' empty p shells aren't projected on, so their neighbours' counts and shares take in part of that weight.", "The d shell of Y is wide enough to take in part of the neighbours' states, so its weight in the filled states and at the Fermi level can be too high.", "These states are calculated without spin–orbit coupling, which would split Hf 5d and Pt 5d."], "structure": {"cell": {"a": 4.303, "c": 8.912}, "sites": [["Y", "1a", 0, 0, 0], ["Hf", "1d", "1/3", "2/3", 0.5], ["Pt", "2g", 0, 0, 0.3468], ["Pt", "2h", "1/3", "2/3", 0.1768], ["Ga", "2i", "2/3", "1/3", 0.2495]], "relaxed_in": "r²SCAN", "starting_structure": "a calculated one from the Open Quantum Materials Database"}, "values": {"filled_shells": {"Y 4d": {"electrons_per_atom": 2.0, "centre_eV": -2.83, "lower_mark_eV": -6.6, "upper_mark_eV": -0.4}, "Hf 5d": {"electrons_per_atom": 2.8, "centre_eV": -3.14, "lower_mark_eV": -6.4, "upper_mark_eV": -0.4}, "Pt 5d": {"electrons_per_atom": 8.9, "centre_eV": -3.71, "lower_mark_eV": -5.6, "upper_mark_eV": -1.9}, "Ga 4s": {"electrons_per_atom": 1.2, "centre_eV": -7.22, "lower_mark_eV": -9.3, "upper_mark_eV": -1.8}, "Ga 4p": {"electrons_per_atom": 2.3, "centre_eV": -3.68, "lower_mark_eV": -6.7, "upper_mark_eV": -0.4}}, "states_at_the_fermi_level_per_eV_per_atom": 0.43, "mean_states_per_eV_per_atom_in_ranges_from_the_fermi_level": {"−1.5 to 0 eV": 0.44, "−0.3 to 0 eV": 0.45, "0 to 0.3 eV": 0.49, "0 to 1.5 eV": 0.37}, "shares_at_the_fermi_level_percent": {"Ga 4p": 32, "Pt 5d": 19, "Hf 5d": 18, "Y 4d": 13, "Ga 4s": 2, "the rest": 16}, "states_at_the_fermi_level_per_eV_per_atom_of_its_element": {"Y 4d": 0.45, "Hf 5d": 0.64, "Pt 5d": 0.16, "Ga 4s": 0.032, "Ga 4p": 0.56}}, "ground_state": {"method": "r²SCAN", "program": "our DFT code", "energy_above_hull_meV_per_atom": 26, "magnetic_order": "none"}, "notes_on_the_results": {"notes": ["Within 1.5 eV of the Fermi level the density of states, per eV and atom and averaged over about 0.1 eV, is highest (0.77) at +1.40 eV. Within 1.5 eV of the Fermi level it is lowest (0.16) at +0.75 eV."]}, "run_times": {"this_property": ["Our DFT code, r²SCAN single point with density of states (8 atoms, 400 k-points, 2,592-point k-mesh for the density of states): 76 s on 4 vCPUs (AMD EPYC)."]}}